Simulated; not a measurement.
{"property": "XPS core-level shifts at a defect", "host": "silicon", "formula": "Si", "space_group": "Fd-3m", "defect": "Te on a site of Si next to Te on a site of Si", "symbol": "Te_Si–Te_Si(+2)", "charge": 2, "series": ["Core-level shifts of Te in silicon", "Core-level shifts of the host's atoms around a guest on a site of Si next to Te on a site of Si in silicon"], "method": "Every value is calculated by DFT, and not measured, in the plane-wave PAW program VASP 6.6.1. The cell has 216 sites, on a lattice from r²SCAN in our DFT code, with one mean-value k-point, a cutoff of 320 eV and the PAW files Si_GW and Te_GW. The start is the lowest state of this charge in an earlier search of many sites, shapes and spins, in r²SCAN and HSE06. Its relaxation is in the meta-GGA r²SCAN, as a closed shell. That state's bonds, charges and core levels are used to choose at most three atoms, within 5.5 Å of the defect. On that structure, r²SCAN, the screened hybrid HSE06 and the GGA PBEsol give each one's binding energy as the difference of two total energies (ΔSCF), without and with a whole core hole. Its electron leaves the cell, the valence electrons relax, and the atoms and the other core electrons are held. The hole has no spin, and there is no spin–orbit coupling. Such an energy holds a constant of the PAW file, so only its shift is given, from a reference in the same supercell. Our own code aligns each cell with the perfect one by its far atoms' core levels, and takes out the potential of a charged defect's images, as Kumagai and Oba's point charges (Phys. Rev. B 89, 195205) in the crystal's calculated static permittivity. The warm-ups start from neutral atoms' density, which in a charged cell draws a harmless warning from VASP's mixer (BRMIX).", "definitions": "A positive shift is to a higher binding energy. It's that between two peaks of one sample, with one Fermi level, in the limit of few defects. A defect that moves the Fermi level also moves all the peaks together, which isn't counted. A charged defect's own potential is counted, with no screening by free carriers or by a nearby defect of the other sign. The initial-state part is from the Kohn–Sham core level in the ground state, and the screening part is the rest, which is negative where the electrons screen the hole better than at the reference. The final state is the one that an SCF with a closed shell reached, and there are no satellites, widths or intensities. Few atoms lie beside a dilute defect, so a shift doesn't show that its peak could be seen. A small v is a vacancy.", "lab_check": "This method missed its lab check, whose mark was a mean miss of 25%. On 36 shifts of a host's atom with one or two known bonds changed, r²SCAN's mean miss was 0.63 eV, or 56% of the measured shifts' mean size (59% in HSE06 and 52% in PBEsol). Of the 34 that were measured at 0.3 eV or more, it gave 33 the right sign and 1 almost no shift, but it gave the smaller shift of Si–H in silicon the wrong sign. All are lines of O, C, Si, Ge or As, so no metal's line was checked, and none was measured at a lone defect in a bulk crystal. They are of the same bond at a surface, at an interface or in a film, where its strain, screening and charge differ. Our shift was too large in 13 of the 14 where our defect was charged (mostly O–H), and too small in 15 of the 22 where it was neutral. On 6 shifts between two forms of a guest, mostly in heavily doped or implanted samples, r²SCAN's mean miss was 2.55 eV (89%), with every sign right. Most of that miss is from two shifts in SiO₂ between forms of opposite charge, which it made about 2.5 times too large.", "known_error": "In our tests in r²SCAN, a cell about twice as large moved 35 shifts at 16 charged defects by a mean 0.02 eV (1.5% of their mean size) and at most 0.08, and 12 shifts at 6 neutral ones by a mean 0.04 eV (6%) and at most 0.15, at a deep defect in silicon. A cutoff of 600 eV with harder PAW files for the light elements moved 20 shifts by a mean 0.01 eV (0.7%). Like atoms' core levels in the perfect cells differ by up to 0.04 eV, and mostly by under 0.01, so a shift of under 0.1 eV means little. Searching 61 defects again, with three times the random moves, found a lower state at 7 of their 183 stable charges (4%).", "notes": ["With one k-point, atoms that should be alike beside a deep defect in silicon can differ in their places and shifts, and the most shifted of them is the one given. ", "In our tests on a few gas molecules, the frozen core of this PAW file for Si made Si 2p shifts about 10% larger than all-electron ΔSCF's in PySCF with bonds to F or Cl, and about 20% with bonds to O."], "lines": [{"line": "Te 3d", "atom": "Te1", "which": "the defect's own Te", "neighbours_in_r²SCAN": "6 Si at 2.54 to 3.22 Å", "against": "the line of Te_Si(+2) in the same crystal", "no_value": {"r²SCAN": "With the core hole, the far atoms feel about half of the usual charge or less, by a rough test of ours. So unless a filled defect level is only polarised, the valence band may have given the defect much of an electron, leaving a hole spread over the cell, whose energy this cell can't give."}}, {"line": "Te 3d", "atom": "Te2", "which": "the defect's own Te", "neighbours_in_r²SCAN": "3 Si at 2.58 Å", "against": "the line of Te_Si(+2) in the same crystal", "shift_eV": {"r²SCAN": -0.79, "HSE06": -0.81, "PBEsol": -0.7}, "agreement_between_methods": "The three methods agree on the sign. They span 0.11 eV, or 14% of their mean size.", "parts_in_r²SCAN_eV": {"initial_state": -0.9, "screening": 0.11}, "alignment_and_images_included_in_r²SCAN_eV": 0.03, "reference_sites_in_r²SCAN": [{"neighbours": "4 Si at 2.62 Å"}]}, {"line": "Si 2p", "atom": "Si8", "which": "the Si whose bonds the defect changes most, or one of several such, which is on or near a site of its own, 2.6 Å from the nearest part of the defect", "neighbours_in_r²SCAN": "3 Si at 2.33 to 2.35 Å and 1 Te at 2.58 Å", "against": "the line of Si in the perfect crystal", "shift_eV": {"r²SCAN": 1.06, "HSE06": 1.11, "PBEsol": 0.98}, "agreement_between_methods": "The three methods agree on the sign. They span 0.13 eV, or 12% of their mean size.", "parts_in_r²SCAN_eV": {"initial_state": 1.11, "screening": -0.05}, "alignment_and_images_included_in_r²SCAN_eV": 0.48, "reference_sites_in_r²SCAN": [{"neighbours": "4 Si at 2.36 Å"}]}], "structure_in_r²SCAN": {"shape": "One Te lies between the sites, with 6 Si at 2.54 to 3.22 Å. One Te lies on a 4-fold site of Si, with 3 Si at 2.58 Å. A 4-fold site of Si is empty, 1.00 Å from the Te and 2.37 Å from the Te. Those two atoms are 3.38 Å apart.", "largest_force_eV_per_Å": 0.03, "triplet_above_the_closed_shell_at_this_structure_and_k_point_eV": 0.95, "nearest_and_most_shifted_atoms": {"columns": "atom, x, y and z (Å from the defect's middle), and initial-state shift (eV; Si 2p and Te 3d) from its own site in the perfect crystal, or for one of the defect's own atoms from its reference", "rows": ["Te1 0.841 -0.846 -0.842 -1.12", "Te2 -1.104 1.109 1.105 -0.90", "Si3 1.823 -1.826 1.291 +1.10", "Si4 -1.291 -1.826 -1.823 +1.10", "Si5 1.824 1.290 -1.824 +1.10", "Si6 -2.611 2.615 -0.344 +1.10", "Si7 0.344 2.615 2.612 +1.10", "Si8 -2.611 -0.346 2.611 +1.11", "Si9 3.079 -3.077 -0.256 +0.51", "Si10 0.256 -3.077 -3.080 +0.51", "Si11 3.081 -0.253 -3.080 +0.52", "Si12 1.626 -4.359 -1.626 +0.47", "Si13 1.627 -1.624 -4.362 +0.47", "Si14 4.362 -1.624 -1.627 +0.47", "Si15 -1.094 3.863 -1.634 +0.61", "Si16 1.632 1.098 3.862 +0.61", "Si17 0.229 2.500 -3.024 +0.64", "Si18 3.025 2.500 -0.229 +0.64"]}, "references": {"Te_Si(+2)": "One Te lies on a 4-fold site of Si, with 4 Si at 2.62 Å."}, "primitive_cell_Å": ["0.0000 2.7221 -2.7221", "-2.7221 -2.7221 0.0000", "0.0000 2.7221 2.7221"], "supercell_matrix": [[-3, -6, -3], [-3, 0, 3], [-3, 0, -3]], "nearest_image_Å": 16.3}, "run_times": ["r²SCAN relaxation in VASP, with core levels and a triplet's single point, 2 runs (216 atoms): 792 to 1,031 s each on 16 vCPUs (AMD EPYC).", "r²SCAN relaxation of the perfect cell in VASP, with core levels and Bader charges (216 atoms): 466 s on 16 vCPUs (AMD EPYC).", "r²SCAN single point in VASP, and its Bader charges in critic2 (216 atoms): 447 s on 16 vCPUs (Intel Xeon).", "r²SCAN single points without a core hole and with each, in VASP, from a semilocal warm-up, 3 runs (216 atoms): 456 to 1,579 s each on 16 vCPUs (AMD EPYC, Intel Xeon).", "HSE06 single point without a core hole, in VASP, from a semilocal warm-up, 3 runs (216 atoms): 758 to 1,251 s each on 16 vCPUs (AMD EPYC, Intel Xeon).", "HSE06 single point with a core hole, in VASP, from a semilocal warm-up, 4 runs (216 atoms): 870 to 1,200 s each on 16 vCPUs (AMD EPYC, Intel Xeon).", "PBEsol single points without a core hole and with each, in VASP, from a semilocal warm-up, 3 runs (216 atoms): 297 to 512 s each on 16 vCPUs (AMD EPYC, Intel Xeon).", "PBEsol single point without a core hole, in VASP, from a semilocal warm-up (216 atoms): 156 s on 16 vCPUs (AMD EPYC)."]}